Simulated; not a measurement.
{"formula": "Ba2In3Bi2", "space_group": "C2/m", "property": "optical response and colour of a metal", "method": {"name": "r²SCAN+rVV10", "program": "dft", "known_error": "In our tests on 21 metals, its reflectance near 633 nm missed the measured one by 4 percentage points in the median, but by 19 to 28 in copper, TiN and AuAl₂, and in an earlier test by 38 in VN."}, "notes": ["The spectrum is that of independent particles, without local fields or spin–orbit coupling. The free electrons' damping isn't calculated, but taken as 0.1 eV. The transitions between bands are smeared by 0.1 eV, and their lifetimes, which would smooth peaks and dips, are left out.", "A reflectance is a flat surface's at normal incidence, and the colour is that of its mirror reflection in daylight. They and ε are means over polarisations. The film is free-standing and has that mean ε, and the sunlight is AM1.5G. The sphere is far smaller than the wavelength, and a value for a range is a mean over photon energy. The dip is the lowest clear local minimum from 390 to 750 nm, and its place is only rough.", "The lowest plasmon is taken as the first energy at which ε₁ rises through zero with an ε₂ under 2, or under 5 if that zero is sharp. The strongest peak of energy loss can lie far higher. Over 8 eV ε₁ often grazes zero, so the plasmon can be many eV wide, and another zero could have counted. Its energy hasn't been tested against measurement."], "caution": "The crystal's structure or ground state is in some doubt; see the notes after the results.", "structure": {"cell": {"a": 13.053, "b": 5.013, "c": 7.508, "beta": 94.17}, "sites": [["Ba", "4i", 0.3567, 0, 0.278], ["In", "2a", 0, 0, 0], ["In", "4i", 0.0726, 0, 0.3692], ["Bi", "4i", 0.347, 0, 0.79]], "relaxed_in": "r²SCAN+rVV10", "starting_structure": "a calculated one from the Alexandria database"}, "values": {"unscreened_plasma_energy_of_free_electrons_eV": 3.05, "least_unscreened_plasma_energy_over_polarisations_eV": 2.11, "polarisation_of_plasmon_and_onset": "in the direction in which the crystal conducts best", "lowest_plasmon_eV": 10.35, "interband_onset_eV": null, "reflectance_percent": {"450 nm": 52, "550 nm": 48, "633 nm": 48, "650 nm": 49}, "permittivity_at_633_nm": {"ε1": 3.2, "ε2": 16}, "dip_in_reflectance": {"wavelength_nm": 580, "reflectance_percent": 47}, "interband_ε2": {"0.5 eV": 16, "0.75 eV": 13, "1 eV": 21, "1.25 eV": 26, "1.5 eV": 22, "2 eV": 16, "3 eV": 14, "5 eV": 5.8}, "colour_CIELAB": {"L*": 75, "a*": 1, "b*": -4, "C*": 4}, "sunlight_absorbed_by_an_opaque_piece_percent": 49, "daylight_through_a_10_nm_film_percent": 27, "width_of_hyperbolic_range_eV": 0.0, "absorption_of_a_small_sphere_in_water_um2_per_um3": {"400 to 700 nm": 14, "700 to 1350 nm": 4.7}, "mean_interband_ε2_from_800_to_2500_nm": 20}, "ground_state": {"method": "r²SCAN+rVV10", "program": "dft", "energy_above_hull_meV_per_atom": 78, "magnetic_order": "none"}, "notes_on_the_results": {"notes": ["The free electrons' plasma energy is 3.05 eV (3.8 along b, 2.9 at 9° from c and 2.1 nearly perpendicular to the bc plane). The plasmon is given for light polarised in the direction in which the crystal conducts best. That polarisation's ε₁ first rises through zero at 0.72 eV, but with an ε₂ of 29 that is too damped to count as a plasmon. The lowest zero that is sharp, or has little loss, is the plasmon at 10.35 eV.", "Up to 8 eV, the mean ε₂ of the transitions between bands has a local peak of 26 at 1.3 eV. For light polarised in the direction in which the crystal conducts best, the ε₂ of the transitions between bands is already over 1 at 0.3 eV, the lowest energy that is looked at, so no onset is given. A clear window, in which it stays under 1 just above the plasmon, is looked for only where the plasmon lies under 5 eV.", "At 633 nm, by axis, ε is −1.4 + 17i along b, 1.7 + 19i at 15° from c and 9.2 + 13i at 11° from a. Depending on the polarisation, the reflectance runs from 39 to 53%, a contrast of 14 points.", "The absorption of a small sphere of it in water has no strong, clear peak between 0.5 and 5 eV, but rises to 94 μm² per μm³ by 5 eV. The sphere's plasmon needs ε₁ near −3.5 and a small ε₂.", "From 2.24 eV to 3.84 eV, ε₁ is negative for one polarisation and positive for another, and that is the widest of several such stretches. But to count as hyperbolic it has to be larger in size than ε₂ in both, and no such range is 0.05 eV wide. Within that stretch it comes nearest at 2.79 eV, where ε is −6.0 + 18i along b and 5.0 + 16i at 26° from a.", "The remaining notes are on the crystal's structure and ground state.", "The crystal's relaxation moved far from the starting structure."]}, "run_times": {"this_property": ["r²SCAN+rVV10 single point with independent-particle optics (7 atoms, 288 k-points, 144-point k-mesh for the optics, 122 bands, k·p interpolation between the k-points): 28 s on 16 vCPUs (AMD EPYC)."]}}